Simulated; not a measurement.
{"material": "P6₃/mmc Ti₂AlC(0001) on R-3 Mo₃Te₄(10-11)", "family": "joints between two conductors", "design": {"substrate": "Mo3Te4", "film": "Ti2AlC", "fit": 1}, "method": "One abrupt interface between two stoichiometric slabs in vacuum, at 0 K, with the film strained to the substrate. Indices are on the axes of each space group's standard setting. Each crystal was relaxed beforehand in r²SCAN+rVV10 in VASP. The learned potential PET-MAD ranked its faces and endings, and with D3 chose the arrangement, and but for magnetic metals and some other magnets set the film's thinning and inner displacements and each slab's far face, which DFT holds as they are. r²SCAN+rVV10 in our DFT code (PAW, 480 eV, dipole correction) relaxed up to 6 Å on each side of the interface, and the same atoms of each slab alone, for up to three pairs of endings. The values are those of the pair with the highest work of separation less the cost of its two cuts, which is the potential's less what the bare slabs gain in DFT.", "check_against_measurements": {"summary": "The works were compared with published values for 30 pairs. The 6 pairs of solid elements, whose values rest on estimated surface energies, were 0.27 J/m² off (root mean square), but the 24 of a metal on a carbide, nitride or boride, mostly measured as liquid drops and then raised by 28% (the median by which the solid metals' calculated surface energies exceed their liquids' measured surface tensions), were 1.3 J/m² too high on average, and their differences hardly beat predicting none (1.15 against 1.26 J/m²). The work functions of 41 faces, nearly all of elements, were 0.31 eV off, and 0.11 eV too low on average. Works between other compounds, and the distance, are unchecked. About a fifth of the library was added after this comparison: most of its magnets, ordered alloys and semimetals, every crystal of over 24 atoms, and those with Pr, Nd or a noble gas.", "properties": {"work of separation": {"bar": "missed, with an error in a change of 1.18 J/m², against a bar of 0.45 and 1.44 for predicting no change", "least_change_taken_as_resolved": "1.45 J/m²"}, "contact potential": {"bar": "missed, with an error in a change of 0.41 eV, against a bar of 0.30 and 0.82 for predicting no change", "least_change_taken_as_resolved": "0.45 eV"}}}, "warnings": ["Nothing tests how far the two crystals would react in time, or whether this interface could be grown. Other faces, endings or oxygen contents can give very different values."], "substrate": {"formula": "Mo3Te4", "space_group": "R-3", "lattice_lengths_A": [10.278, 10.278, 11.773], "face": "(10-11)", "cells_in_the_ending": 1, "outer_planes_before_relaxing": "Te, MoTe at 0.8 Å, Te at 1.0 Å, MoTe at 2.0 Å", "on_the_relaxed_bare_face": "each element's outermost atom lies at a depth of 0.0 Å for Te and 1.0 Å for Mo", "bare_work_function_eV": 5.06}, "film": {"formula": "Ti2AlC", "space_group": "P6_3/mmc", "lattice_lengths_A": [3.052, 3.052, 13.682], "face": "(0001)", "cells_in_the_ending": 1, "outer_planes_before_relaxing": "Ti, C at 1.1 Å, Ti at 2.3 Å", "on_the_relaxed_bare_face": "each element's outermost atom lies at a depth of 0.0 Å for Ti, 1.2 Å for C and 4.6 Å for Al", "note": "The lattice lengths are the unstrained crystal's, and the bare levels the strained film's.", "bare_work_function_eV": 4.75}, "fit": "20 cells of Ti₂AlC(0001) on 3 of Mo₃Te₄(10-11), with [1-100] along [1-210], in 151.7 Å² and 244 atoms; the film is strained by −2.8% and −3.3% in the plane and +1.6% along its normal", "values": {"work_of_separation_J_per_m2": 2.53, "shortest_distance_across_A": 2.57, "contact_potential_eV": -0.31}, "standard_errors": {}, "definitions": {"work_of_separation_J_per_m2": "The energy to part the interface into two relaxed slabs, with the film still strained.", "shortest_distance_across_A": "The shortest distance between an atom of the substrate and one of the film.", "contact_potential_eV": "The film's work function less the substrate's, on the bare faces that join."}, "search": ["the learned potential PET-MAD, with D3's dispersion, relaxed 32 placings of 2 pairs of endings, and has a work of separation of 2.99 J/m² for this one", "Mo₃Te₄ ends, before relaxing and in one cell of its face, in Te, MoTe at 0.8 Å, Te at 1.0 Å, MoTe at 2.0 Å", "Ti₂AlC ends, before relaxing and in one cell of its face, in Ti, C at 1.1 Å, Ti at 2.3 Å"], "other_endings": [], "bonding": "shortest distance across 2.57 Å (Ti–Te, the film's atom first); contacts within 1.17 times their covalent radii and 0.7 Å of both atoms' shortest: Ti–Te 17.8 per nm² at 2.57–3.41 Å, Ti–Mo 5.9 per nm² at 2.91–3.54 Å", "structure": {"cell_A": [[-7.424, 7.107, 0.0], [-6.494, -14.214, 0.0], [0.0, 0.0, 40.32]], "symbols": "Te Te Mo Te Te Mo Mo Mo Mo Te Te Mo Te Te Te Te Mo Te Te Mo Mo Mo Mo Te Te Mo Te Te Te Te Mo Te Te Mo Mo Mo Mo Te Te Mo Te Te Te Te Mo Te Te Mo Mo Mo Mo Te Te Mo Te Te Te Te Mo Te Te Mo Mo Mo Mo Te Te Mo Te Te Te Te Mo Te Te Mo Mo Mo Mo Te Te Mo Te Te Al Ti C Ti Al Ti C Ti Al Ti C Ti Al Ti C Ti Al Ti C Ti Al Ti C Ti Al Ti C Ti Al Ti C Ti Al Ti C Ti Al Ti C Ti Al Ti C Ti Al Ti C Ti Al Ti C Ti Al Ti C Ti Al Ti C Ti Al Ti C Ti Al Ti C Ti Al Ti C Ti Al Ti C Ti Al Ti C Ti Al Ti C Ti Al Ti C Ti Al Ti C Ti Al Ti C Ti Al Ti C Ti Al Ti C Ti Al Ti C Ti Al Ti C Ti Al Ti C Ti Al Ti C Ti Al Ti C Ti Al Ti C Ti Al Ti C Ti Al Ti C Ti Al Ti C Ti Al Ti C Ti Al Ti C Ti Al Ti C Ti Al Ti C Ti Al Ti C Ti", "substrate_atoms": 84, "positions_from_the_learned_potential_A": [[-5.64, -3.38, 7.3], [-1.98, -2.08, 7.98], [-3.33, -4.42, 8.31], [-4.68, -6.83, 8.28], [-8.52, 1.33, 9.14], [-4.31, -2.27, 9.46], [-5.66, -4.6, 9.75], [-2.08, -3.42, 10.37], [-3.45, -5.81, 10.62], [-6.63, -2.26, 10.92], [-3.08, -1.23, 11.76], [-4.39, -3.63, 11.87], [-5.75, -6.0, 12.09], [-9.41, 2.34, 12.75], [-5.43, -2.98, 14.42], [-1.66, -1.79, 15.08], [-3.02, -4.15, 15.3], [-4.39, -6.56, 15.36], [-8.14, 1.6, 16.07], [-3.92, -2.01, 16.6], [-5.28, -4.35, 16.79], [-1.64, -3.23, 17.37], [-3.03, -5.61, 17.54], [-6.18, -2.08, 18.36], [-2.45, -1.02, 18.95], [-3.83, -3.44, 18.95], [-5.4, -5.77, 19.08], [-8.89, 2.3, 19.52], [-5.95, 3.73, 7.3], [-8.78, -9.19, 7.98], [-3.64, 2.69, 8.31], [-4.99, 0.28, 8.28], [-1.4, 1.33, 9.14], [-11.11, -9.38, 9.46], [-5.97, 2.5, 9.75], [-8.88, -10.52, 10.37], [-3.76, 1.3, 10.62], [-6.94, 4.85, 10.92], [-9.88, -8.34, 11.76], [-4.7, 3.47, 11.87], [-6.06, 1.1, 12.09], [-8.79, -11.88, 12.75], [-5.74, 4.12, 14.42], [-8.52, -8.9, 15.02], [-3.34, 2.92, 15.29], [-4.68, 0.51, 15.42], [-7.52, -12.66, 16.02], [-10.74, -9.14, 16.61], [-5.56, 2.73, 16.83], [-8.41, -10.35, 17.29], [-3.28, 1.47, 17.58], [-6.42, 4.95, 18.51], [-9.2, -8.13, 18.79], [-4.06, 3.61, 18.95], [-5.64, 1.24, 19.14], [-8.07, -11.8, 19.46], [-5.33, -10.48, 7.3], [-9.09, -2.08, 7.98], [-10.44, -4.42, 8.31], [-11.8, -6.83, 8.28], [-8.21, -5.78, 9.14], [-11.42, -2.27, 9.46], [-12.77, -4.6, 9.75], [-9.19, -3.42, 10.37], [-10.57, -5.81, 10.62], [-6.32, -9.37, 10.92], [-10.19, -1.23, 11.76], [-11.5, -3.63, 11.87], [-12.86, -6.0, 12.09], [-9.1, -4.77, 12.75], [-5.12, -10.09, 14.42], [-8.81, -1.75, 15.02], [-10.15, -4.14, 15.25], [-11.49, -6.59, 15.36], [-7.82, -5.46, 16.0], [-11.06, -1.99, 16.56], [-12.4, -4.38, 16.76], [-8.75, -3.17, 17.31], [-10.1, -5.6, 17.48], [-5.85, -9.19, 18.26], [-9.69, -1.06, 18.94], [-10.98, -3.46, 18.87], [-12.29, -5.84, 19.14], [-8.57, -4.68, 19.44], [-0.32, -0.36, 33.02], [-8.15, 5.09, 30.75], [-6.51, 5.56, 29.57], [-0.33, -0.36, 28.4], [-8.15, 5.09, 26.12], [-0.34, -0.37, 23.85], [-6.54, 5.54, 22.67], [-8.17, 5.05, 21.43], [-2.36, -2.49, 33.02], [-2.77, -4.15, 30.75], [-8.55, 3.43, 29.57], [-2.37, -2.5, 28.4], [-2.77, -4.15, 26.12], [-2.37, -2.5, 23.89], [-8.54, 3.43, 22.72], [-2.81, -4.12, 21.68], [-3.2, 0.35, 33.02], [-3.61, -1.31, 30.75], [-1.97, -0.84, 29.57], [-3.2, 0.35, 28.4], [-3.61, -1.31, 26.12], [-3.21, 0.33, 23.85], [-1.97, -0.89, 22.68], [-3.6, -1.37, 21.52], [-4.03, 3.2, 33.02], [-4.44, 1.53, 30.75], [-2.8, 2.01, 29.57], [-4.04, 3.19, 28.4], [-4.44, 1.53, 26.12], [-4.03, 3.2, 23.89], [-2.78, 2.0, 22.72], [-4.39, 1.58, 21.53], [-3.57, -7.47, 33.02], [-11.4, -2.02, 30.75], [-9.76, -1.55, 29.57], [-3.57, -7.47, 28.4], [-11.4, -2.02, 26.12], [-3.57, -7.5, 23.84], [-9.76, -1.54, 22.62], [-11.39, -2.01, 21.43], [-4.4, -4.62, 33.02], [-4.81, -6.28, 30.75], [-3.17, -5.81, 29.57], [-4.41, -4.63, 28.4], [-4.81, -6.28, 26.12], [-4.41, -4.62, 23.92], [-3.15, -5.82, 22.73], [-4.79, -6.26, 21.61], [-5.24, -1.78, 33.02], [-5.65, -3.44, 30.75], [-4.01, -2.97, 29.57], [-5.24, -1.78, 28.4], [-5.65, -3.44, 26.12], [-5.28, -1.76, 23.83], [-4.04, -2.96, 22.75], [-5.6, -3.44, 21.44], [-6.08, 1.06, 33.02], [-6.48, -0.6, 30.75], [-4.84, -0.13, 29.57], [-6.08, 1.06, 28.4], [-6.48, -0.6, 26.12], [-6.06, 1.05, 23.84], [-4.84, -0.12, 22.62], [-6.45, -0.59, 21.42], [-6.91, 3.91, 33.02], [-7.32, 2.24, 30.75], [-5.68, 2.72, 29.57], [-6.91, 3.9, 28.4], [-7.32, 2.25, 26.12], [-6.9, 3.9, 23.86], [-5.64, 2.73, 22.69], [-7.27, 2.25, 21.59], [-5.61, -9.6, 33.02], [-6.02, -11.26, 30.75], [-11.8, -3.68, 29.57], [-5.61, -9.6, 28.4], [-6.02, -11.26, 26.12], [-5.61, -9.61, 23.81], [-11.8, -3.67, 22.63], [-6.01, -11.26, 21.43], [-6.45, -6.75, 33.02], [-6.85, -8.42, 30.75], [-5.21, -7.95, 29.57], [-6.45, -6.76, 28.4], [-6.85, -8.42, 26.12], [-6.45, -6.78, 23.86], [-5.22, -7.96, 22.63], [-6.86, -8.41, 21.45], [-7.28, -3.91, 33.02], [-7.69, -5.57, 30.75], [-6.05, -5.1, 29.57], [-7.28, -3.92, 28.4], [-7.69, -5.57, 26.12], [-7.27, -3.88, 23.84], [-6.02, -5.08, 22.71], [-7.64, -5.59, 21.65], [-8.12, -1.07, 33.02], [-8.52, -2.73, 30.75], [-6.88, -2.26, 29.57], [-8.12, -1.07, 28.4], [-8.52, -2.73, 26.12], [-8.11, -1.08, 23.8], [-6.88, -2.25, 22.58], [-8.56, -2.72, 21.45], [-8.95, 1.77, 33.02], [-9.36, 0.11, 30.75], [-7.72, 0.58, 29.57], [-8.96, 1.77, 28.4], [-9.36, 0.11, 26.12], [-8.93, 1.76, 23.89], [-7.7, 0.58, 22.64], [-9.36, 0.16, 21.51], [-7.65, -11.73, 33.02], [-1.56, 0.82, 30.75], [-6.42, -12.92, 29.57], [-7.65, -11.73, 28.4], [-1.57, 0.82, 26.12], [-7.63, -11.72, 23.85], [-6.42, -12.91, 22.64], [-1.59, 0.76, 21.56], [-8.49, -8.89, 33.02], [-8.89, -10.55, 30.75], [-7.25, -10.08, 29.57], [-8.49, -8.89, 28.4], [-8.9, -10.55, 26.12], [-8.49, -8.89, 23.86], [-7.24, -10.07, 22.63], [-8.97, -10.52, 21.6], [-9.32, -6.04, 33.02], [-9.73, -7.71, 30.75], [-8.09, -7.23, 29.57], [-9.33, -6.05, 28.4], [-9.73, -7.7, 26.12], [-9.34, -6.05, 23.85], [-8.11, -7.26, 22.66], [-9.75, -7.74, 21.51], [-10.16, -3.2, 33.02], [-10.56, -4.86, 30.75], [-8.92, -4.39, 29.57], [-10.16, -3.21, 28.4], [-10.57, -4.86, 26.12], [-10.17, -3.2, 23.83], [-8.93, -4.38, 22.69], [-10.59, -4.85, 21.47], [-11.36, -8.18, 33.02], [-5.28, 4.38, 30.75], [-10.13, -9.37, 29.57], [-11.37, -8.18, 28.4], [-5.28, 4.38, 26.12], [-11.4, -8.17, 23.86], [-10.17, -9.35, 22.71], [-5.3, 4.38, 21.5], [-12.2, -5.33, 33.02], [-12.61, -7.0, 30.75], [-10.97, -6.52, 29.57], [-12.2, -5.34, 28.4], [-12.61, -6.99, 26.12], [-12.21, -5.32, 23.83], [-10.98, -6.53, 22.65], [-12.63, -7.03, 21.55]], "relaxed_positions_A": [[-5.64, -3.38, 7.3], [-1.98, -2.08, 7.98], [-3.33, -4.42, 8.31], [-4.68, -6.83, 8.28], [-8.52, 1.33, 9.14], [-4.31, -2.27, 9.46], [-5.66, -4.6, 9.75], [-2.08, -3.42, 10.37], [-3.45, -5.81, 10.62], [-6.63, -2.26, 10.92], [-3.08, -1.23, 11.76], [-4.39, -3.63, 11.87], [-5.75, -6.0, 12.09], [-9.41, 2.34, 12.75], [-5.43, -2.98, 14.42], [-1.68, -1.78, 15.07], [-3.03, -4.16, 15.33], [-4.38, -6.55, 15.39], [-8.17, 1.6, 16.12], [-3.95, -2.0, 16.6], [-5.32, -4.36, 16.8], [-1.67, -3.19, 17.37], [-3.06, -5.57, 17.61], [-6.21, -2.05, 18.22], [-2.47, -0.99, 18.98], [-3.88, -3.4, 19.01], [-5.53, -5.73, 19.13], [-8.88, 2.45, 19.55], [-5.95, 3.73, 7.3], [-8.78, -9.19, 7.98], [-3.64, 2.69, 8.31], [-4.99, 0.28, 8.28], [-1.4, 1.33, 9.14], [-11.11, -9.38, 9.46], [-5.97, 2.5, 9.75], [-8.88, -10.52, 10.37], [-3.76, 1.3, 10.62], [-6.94, 4.85, 10.92], [-9.88, -8.34, 11.76], [-4.7, 3.47, 11.87], [-6.06, 1.1, 12.09], [-8.79, -11.88, 12.75], [-5.74, 4.12, 14.42], [-8.52, -8.91, 15.0], [-3.34, 2.91, 15.31], [-4.69, 0.51, 15.41], [-7.52, -12.67, 16.04], [-10.73, -9.14, 16.58], [-5.58, 2.7, 16.83], [-8.43, -10.34, 17.29], [-3.28, 1.49, 17.6], [-6.42, 4.96, 18.35], [-9.22, -8.16, 18.85], [-4.09, 3.59, 18.98], [-5.71, 1.24, 19.2], [-8.04, -11.74, 19.48], [-5.33, -10.48, 7.3], [-9.09, -2.08, 7.98], [-10.44, -4.42, 8.31], [-11.8, -6.83, 8.28], [-8.21, -5.78, 9.14], [-11.42, -2.27, 9.46], [-12.77, -4.6, 9.75], [-9.19, -3.42, 10.37], [-10.57, -5.81, 10.62], [-6.32, -9.37, 10.92], [-10.19, -1.23, 11.76], [-11.5, -3.63, 11.87], [-12.86, -6.0, 12.09], [-9.1, -4.77, 12.75], [-5.12, -10.09, 14.42], [-8.81, -1.75, 15.0], [-10.15, -4.15, 15.29], [-11.47, -6.6, 15.38], [-7.84, -5.47, 16.03], [-11.06, -1.96, 16.54], [-12.4, -4.39, 16.78], [-8.79, -3.14, 17.31], [-10.11, -5.56, 17.52], [-5.87, -9.15, 18.1], [-9.77, -1.01, 18.99], [-11.03, -3.42, 18.94], [-12.32, -5.81, 19.21], [-8.61, -4.58, 19.48], [-0.31, -0.36, 33.06], [-8.14, 5.09, 30.79], [-6.5, 5.56, 29.61], [-0.32, -0.36, 28.44], [-8.15, 5.09, 26.17], [-0.34, -0.37, 23.88], [-6.55, 5.54, 22.69], [-8.17, 5.06, 21.45], [-2.36, -2.49, 33.06], [-2.76, -4.15, 30.79], [-8.55, 3.43, 29.61], [-2.36, -2.5, 28.44], [-2.76, -4.15, 26.17], [-2.36, -2.48, 23.92], [-8.54, 3.44, 22.75], [-2.83, -4.11, 21.7], [-3.19, 0.35, 33.06], [-3.6, -1.31, 30.79], [-1.96, -0.84, 29.61], [-3.19, 0.35, 28.44], [-3.6, -1.31, 26.17], [-3.21, 0.34, 23.87], [-1.98, -0.87, 22.69], [-3.62, -1.37, 21.55], [-4.03, 3.19, 33.06], [-4.43, 1.53, 30.79], [-2.79, 2.0, 29.61], [-4.03, 3.19, 28.44], [-4.43, 1.53, 26.17], [-4.03, 3.2, 23.91], [-2.77, 2.01, 22.71], [-4.39, 1.6, 21.52], [-3.56, -7.47, 33.06], [-11.39, -2.02, 30.79], [-9.75, -1.55, 29.61], [-3.56, -7.47, 28.44], [-11.39, -2.02, 26.17], [-3.58, -7.48, 23.87], [-9.77, -1.53, 22.67], [-11.39, -2.01, 21.48], [-4.4, -4.62, 33.06], [-4.8, -6.29, 30.79], [-3.16, -5.81, 29.61], [-4.4, -4.63, 28.44], [-4.8, -6.28, 26.17], [-4.42, -4.62, 23.94], [-3.15, -5.81, 22.75], [-4.77, -6.24, 21.58], [-5.23, -1.78, 33.06], [-5.64, -3.44, 30.79], [-4.0, -2.97, 29.61], [-5.24, -1.79, 28.44], [-5.64, -3.44, 26.17], [-5.28, -1.75, 23.87], [-4.04, -2.94, 22.8], [-5.6, -3.43, 21.48], [-6.07, 1.06, 33.06], [-6.47, -0.6, 30.79], [-4.83, -0.13, 29.61], [-6.07, 1.06, 28.44], [-6.48, -0.6, 26.17], [-6.06, 1.05, 23.87], [-4.84, -0.12, 22.63], [-6.45, -0.59, 21.43], [-6.9, 3.9, 33.06], [-7.31, 2.24, 30.79], [-5.67, 2.71, 29.61], [-6.91, 3.9, 28.44], [-7.31, 2.24, 26.17], [-6.9, 3.91, 23.89], [-5.64, 2.73, 22.72], [-7.26, 2.25, 21.61], [-5.6, -9.6, 33.06], [-6.01, -11.26, 30.79], [-11.79, -3.68, 29.61], [-5.61, -9.6, 28.44], [-6.01, -11.26, 26.17], [-5.61, -9.59, 23.84], [-11.8, -3.66, 22.67], [-5.99, -11.26, 21.45], [-6.44, -6.76, 33.06], [-6.84, -8.42, 30.79], [-5.2, -7.95, 29.61], [-6.44, -6.76, 28.44], [-6.85, -8.42, 26.17], [-6.44, -6.78, 23.88], [-5.22, -7.94, 22.63], [-6.85, -8.41, 21.44], [-7.27, -3.91, 33.06], [-7.68, -5.58, 30.79], [-6.04, -5.1, 29.61], [-7.28, -3.92, 28.44], [-7.68, -5.57, 26.17], [-7.27, -3.88, 23.86], [-6.02, -5.08, 22.73], [-7.62, -5.58, 21.62], [-8.11, -1.07, 33.06], [-8.52, -2.73, 30.79], [-6.88, -2.26, 29.61], [-8.11, -1.08, 28.44], [-8.52, -2.73, 26.17], [-8.11, -1.07, 23.84], [-6.89, -2.24, 22.6], [-8.56, -2.71, 21.48], [-8.94, 1.77, 33.06], [-9.35, 0.11, 30.79], [-7.71, 0.58, 29.61], [-8.95, 1.77, 28.44], [-9.35, 0.11, 26.17], [-8.93, 1.75, 23.91], [-7.69, 0.58, 22.66], [-9.35, 0.15, 21.53], [-7.64, -11.73, 33.06], [-1.56, 0.82, 30.79], [-6.41, -12.92, 29.61], [-7.65, -11.74, 28.44], [-1.56, 0.82, 26.17], [-7.63, -11.71, 23.85], [-6.42, -12.91, 22.65], [-1.58, 0.76, 21.55], [-8.48, -8.89, 33.06], [-8.89, -10.55, 30.79], [-7.25, -10.08, 29.61], [-8.48, -8.89, 28.44], [-8.89, -10.55, 26.17], [-8.47, -8.88, 23.87], [-7.24, -10.05, 22.63], [-8.96, -10.49, 21.6], [-9.31, -6.05, 33.06], [-9.72, -7.71, 30.79], [-8.08, -7.24, 29.61], [-9.32, -6.05, 28.44], [-9.72, -7.71, 26.17], [-9.33, -6.05, 23.86], [-8.09, -7.25, 22.66], [-9.75, -7.73, 21.52], [-10.15, -3.2, 33.06], [-10.56, -4.86, 30.79], [-8.92, -4.39, 29.61], [-10.15, -3.21, 28.44], [-10.56, -4.86, 26.17], [-10.16, -3.19, 23.85], [-8.92, -4.37, 22.7], [-10.59, -4.84, 21.49], [-11.36, -8.18, 33.06], [-5.27, 4.37, 30.79], [-10.12, -9.37, 29.61], [-11.36, -8.18, 28.44], [-5.27, 4.38, 26.17], [-11.39, -8.17, 23.89], [-10.16, -9.33, 22.74], [-5.28, 4.38, 21.51], [-12.19, -5.33, 33.06], [-12.6, -7.0, 30.79], [-10.96, -6.52, 29.61], [-12.19, -5.34, 28.44], [-12.6, -7.0, 26.17], [-12.21, -5.33, 23.85], [-10.98, -6.52, 22.67], [-12.64, -7.04, 21.56]], "largest_force_eV_per_A": 0.057}, "run_times": ["structure search with the learned potential PET-MAD and D3 (244 atoms): 306 s on 16 vCPUs (AMD EPYC).", "r²SCAN+rVV10 relaxation of a slab in our DFT code, 3 runs (84 to 244 atoms): 169 to 1,003 s each on 16 vCPUs (Intel Xeon).", "r²SCAN+rVV10 single point of a slab in our DFT code (244 atoms): 439 s on 60 vCPUs (AMD EPYC).", "r²SCAN+rVV10 single point of a slab in our DFT code, 2 runs (84 to 160 atoms): 77 to 203 s each on 16 vCPUs (Intel Xeon)."]}